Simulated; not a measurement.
{"formula": "RbAl(NH2)4", "space_group": "P4/n", "property": "large polarons", "method": {"name": "r²SCAN+rVV10, by Fröhlich's model and Feynman's solution of it, from the band masses, the Born charges and the vibrations at Γ, with the response to a field in r²SCAN", "program": "dft", "known_error": "In our tests on six simple semiconductors and halides, the electrons' coupling lay within 20% of the value that follows from measurements in five (listed by Devreese, arXiv:cond-mat/0004497) and was half of it in CuCl (whose measured phonon we took from memory), and holes, edges of d or f bands and compounds of Pb, Bi or Po weren't tested."}, "notes": ["Masses are in electron masses, at the polar phonons' energy from each band edge, and α is the Fröhlich coupling. The model leaves out short-range forces, which can trap a carrier whatever its α.", "Here k is in the reciprocal vectors of the cell that is given.", "The remaining notes are on the crystal's structure and ground state.", "The gap in r²SCAN+rVV10 is typically 20 to 30% too narrow, by our tests."], "values": {"electron_frohlich_coupling": 3.0, "electron_polaron_binding_meV": 118, "electron_polaron_mass_m_e": 0.79, "hole_frohlich_coupling": null, "hole_polaron_binding_meV": null, "hole_polaron_mass_m_e": null, "mean_longitudinal_polar_phonon_meV": 38}, "structure": {"origin_choice": 2, "cell": {"a": 7.181, "c": 5.164}, "sites": [["Rb", "2c", 0.25, 0.25, 0.232], ["Al", "2a", 0.25, 0.75, 0], ["N", "8g", 0.0788, 0.6523, 0.2308], ["H", "8g", 0.0381, 0.4236, 0.8008], ["H", "8g", 0.0665, 0.7141, 0.4066]], "relaxed_in": "r²SCAN+rVV10", "starting_structure": "a measured one from the Crystallography Open Database"}, "ground_state": {"method": "r²SCAN+rVV10", "program": "dft", "energy_above_hull_meV_per_atom": 0, "magnetic_order": "none"}, "notes_on_the_results": {"notes": ["ε∞ is 2.71 and ε₀ is 6.94, and 1/ε∞ − 1/ε₀, as a mean over directions, is 0.224. The longitudinal polar modes that screen most lie between 14 and 93 meV. One mean stands for them only roughly.", "Electrons, at Γ: the conductivity mass is 0.42, and α uses ⟨√m⟩² = 0.42. Summed over the polar modes, α is 3.00, and with a mean phonon of 38 meV the length √(ħ/2mω) is 15.4 Å. The polaron is bound by 118 meV, and its mass is 0.79.", "Holes, at Γ: the conductivity mass is 5.1, and α uses ⟨√m⟩² = 9.7. Summed over the polar modes, α is 14.16, and with a mean phonon of 39 meV the length √(ħ/2mω) is 3.2 Å. The polaron is bound by 938 meV, and its mass is 22000. With the band's anisotropy, the coupling is taken to add to the polaron's mass as α = 21.96 would in a round band. By direction and band, the masses run from about 1.9 to 94 or more, so one mass stands for them only roughly. The polaron's binding and mass are unsure, since so strongly coupled a carrier may well trap itself and hop, which a large polaron's model doesn't describe. None of these numbers for the holes counts as a value, since in r²SCAN+rVV10 another valley at a point near k = (0.5, 0.5, 0.08), or a flat stretch of the band, lies within 0.05 eV of their edge, and the model leaves that out.", "The remaining notes are on the crystal's structure and ground state.", "Its volume ends 10% smaller than in the measured structure from which it began. The calculation leaves out thermal and zero-point expansion."]}, "run_times": {"this_property": ["r²SCAN+rVV10 finite-difference Γ-point phonons with their ground state (28 atoms, 48 k-points): 2.1 min on 16 vCPUs (Intel Xeon).", "r²SCAN DFPT permittivity and Born charges with their ground state (28 atoms, 48 k-points, further k-points of its own for the field's response): 11 s on 16 vCPUs (AMD EPYC).", "r²SCAN+rVV10 single point with band energies, 2 runs (28 atoms, 48 k-points): 3 s (bands at 49 k-points) and 10 s (bands at 17 k-points) on 16 vCPUs.", "r²SCAN+rVV10 single point with band energies (28 atoms, 48 k-points, bands at 5 k-points): 18 s on 4 vCPUs (Intel Xeon).", "Together these used 41 vCPU-minutes."]}}